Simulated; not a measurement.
{"formula": "AgNbO3", "space_group": "Pbcm", "property": "relaxed structure and ground state", "method": {"name": "PBE+D3", "program": "dft", "in_general": "The crystal is relaxed with density functional theory in a plane-wave PAW code, using PBE+D3, with spin. That is PBE, a GGA functional, with the D3(BJ) correction for dispersion forces. DFT starts from a learned potential's guess (PET-MAD or PET-OMat) where that lies near the starting structure, and from the starting structure too where the guess goes far. A few collinear magnetic orders are tried wherever a moment survives, and the relaxation keeps the starting symmetry unless such an order lowers it. All this is at 0 K, for perfectly ordered crystals, without zero-point energy, spin–orbit coupling or a Hubbard U."}, "values": {"volume_Å3_per_atom": 12.28, "density_g_per_cm3": 6.73, "formation_energy_eV_per_atom": -1.848, "band_gap_eV": 1.75, "least_direct_gap_eV": 1.78, "magnetic_order": "none"}, "structure": {"cell": {"a": 5.578, "b": 5.648, "c": 15.584}, "sites": [["Ag", "4c", 0.2418, 0.25, 0], ["Ag", "4d", 0.2382, 0.2207, 0.25], ["Nb", "8e", 0.2568, 0.717, 0.125], ["O", "4c", 0.8118, 0.25, 0], ["O", "4d", 0.308, 0.7722, 0.25], ["O", "8e", 0.0428, 0.0364, 0.6405], ["O", "8e", 0.4593, 0.0414, 0.1093]], "relaxed_in": "PBE+D3", "starting_structure": "a measured one from the Crystallography Open Database", "before_relaxation": {"space_group": "Pbcm", "cell": {"a": 5.546, "b": 5.603, "c": 15.636}, "sites": [["Ag", "4c", 0.2445, 0.25, 0], ["Ag", "4d", 0.2423, 0.2274, 0.25], ["Nb", "8e", 0.2548, 0.7234, 0.125], ["O", "4c", 0.8043, 0.25, 0], ["O", "4d", 0.3022, 0.7664, 0.25], ["O", "8e", 0.0334, 0.0273, 0.6387], ["O", "8e", 0.4662, 0.0364, 0.1113]]}}, "measured": ["Measured at 292 K: a = 5.546 Å, b = 5.603 Å and c = 15.636 Å (Fábry et al., Acta Crystallographica C, 2000; COD 1100916). The relaxed volume is 1.1% larger. In the measured cell, the relaxed fractional coordinates put every atom within 0.08 Å of its measured place."], "notes_on_the_results": {"notes": ["Relaxed AgNbO₃: space group Pbcm, 40 atoms in the primitive cell, 12.28 Å³ per atom, 6.73 g/cm³", "Neighbours: Ag1 has 9 O (3 at 2.40 and 6 at 2.74 to 2.90 Å) [3 more O at 3.15 to 3.18 Å]. Ag2 has 8 O at 2.45 to 2.73 Å [2 more O at 3.06 to 3.14 Å]. Nb has 6 O at 1.88 to 2.19 Å [NbO₆ octahedron, uneven bonds, angles 83 to 99°]. O1 has 2 Nb at 1.99 Å (158° apart) and 3 Ag (1 at 2.40 and 2 at 2.84 Å). O2 has 2 Nb at 1.99 Å (156° apart) and 2 Ag at 2.55 and 2.56 Å. O3 has 2 Nb at 1.88 and 2.19 Å (163° apart) and 3 Ag (1 at 2.45, 1 at 2.73 and 1 at 2.74 Å). O4 has 2 Nb at 1.88 and 2.17 Å (150° apart) and 3 Ag (1 at 2.40, 1 at 2.71 and 1 at 2.90 Å). The shortest Ag–Nb distance is 3.28 Å, Ag–Ag 3.88 Å and Nb–Nb 3.90 Å.", "Formation energy: −1.848 eV per atom, from fcc Ag (space group Fm-3m), bcc Nb (space group Im-3m) and O₂ molecules.", "Magnetism: no moments survive from a start with parallel spins.", "Band gap (PBE+D3): 1.75 eV, indirect, from a point near k = (0.45, 0.15, 0) to a point near k = (0.5, 0.48, 0). The least direct gap is 1.78 eV, at a point near k = (0.5, 0.47, 0). Here k is in the reciprocal axes of the conventional cell."]}, "run_times": {"this_calculation": ["The learned potential PET-MAD, first guess at the structure, which DFT may not use (40 atoms): 9 s on 4 vCPUs (AMD EPYC).", "PBE+D3 single point (40 atoms, 18 k-points, spin-polarised): 19 s on 4 vCPUs (AMD EPYC).", "PBE+D3 single point (40 atoms, 100 k-points): 12 s on 16 vCPUs (AMD EPYC).", "PBE+D3 relaxation (40 atoms, 18 k-points, 7 steps): 9 s on 16 vCPUs (AMD EPYC).", "PBE+D3 single point with band energies, 3 runs (40 atoms, 18 k-points): from 10 s (bands at 30 k-points) to 13 s (bands at 49 k-points) on 16 vCPUs (AMD EPYC), summing to 33 s.", "PBE+D3 single point with band energies, 2 runs (40 atoms, 18 k-points): 20 s (bands at 5 k-points) and 23 s (bands at 8 k-points) on 4 vCPUs (AMD EPYC).", "s-dftd3, D3 dispersion energies at several volumes (40 atoms): 1 s on 4 vCPUs (AMD EPYC).", "Together these used 19 vCPU-minutes."]}}